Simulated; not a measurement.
{"series": "Capture at the levels of In_Ga–v_N in wurtzite GaN", "what_changes": "the charge", "about": "These values are gathered from the members' own records, and the series may have further members that aren't given here. A pair of members is compared in the methods that have both. The methods disagree on it if two put it in opposite orders, each by more than any stated margin, and it's otherwise too close to tell if one is within that margin. Signs are counted likewise. A percentage is null where the mean size is within the margin. Agreement between methods doesn't show that they're right.", "quantities": [{"quantity": "the level above the valence band, in eV", "methods_and_checks": ["DFT, in supercells of 120 to 224 sites, with the screened hybrid HSE06, r²SCAN with 1/ε∞ of exact exchange (DD-r²SCAN), the middle-range hybrid HISS and plain r²SCAN. Each has its own band edges and its own curves, along the line between the two charges' minima. A small v is a vacancy. HSE06's levels passed their lab check, missing 55 measured ones, mostly in Si, Ge and GaN, by 0.13 eV on average (10% of the gap), while HISS's and r²SCAN's failed it. HSE06's differences within a host missed by 0.14 eV, nearly their own mean size, its only three in oxides were about 0.4 eV too shallow, and no gate oxide or silicon nitride was checked."], "members": [{"member": "(+3/+2)", "note": "It's outside the gap in r²SCAN.", "HSE06": 0.06, "DD-r²SCAN": 0.25, "HISS": 0.46, "r²SCAN": -0.52}, {"member": "(+2/+1)", "note": "It's outside the gap in r²SCAN.", "HSE06": 0.08, "DD-r²SCAN": 0.34, "HISS": 0.49, "r²SCAN": -0.42}, {"member": "(+1/0)", "note": "It's outside the gap in r²SCAN.", "HSE06": 3.05, "DD-r²SCAN": 3.24, "HISS": 3.55, "r²SCAN": 2.39}], "agreement": {"margin": 0.03, "all methods": {"on_each_pair's_order": {"disagree": 0}}, "DD-r²SCAN against HSE06": {"on_each_member's_sign": {"disagree": 0}, "on_each_pair's_order": {"disagree": 0}, "mean_difference": 0.213, "mean_absolute_difference_as_percent_of_the_mean_size": 20.1, "mean_absolute_difference_in_changes_between_members_as_percent_of_their_mean_size": 2.3}, "HISS against HSE06": {"on_each_member's_sign": {"disagree": 0}, "on_each_pair's_order": {"disagree": 0}, "mean_difference": 0.437, "mean_absolute_difference_as_percent_of_the_mean_size": 41.1, "mean_absolute_difference_in_changes_between_members_as_percent_of_their_mean_size": 3.3}, "r²SCAN against HSE06": {"on_each_pair's_order": {"disagree": 0}, "mean_difference": -0.58, "mean_absolute_difference_as_percent_of_the_mean_size": 54.5, "mean_absolute_difference_in_changes_between_members_as_percent_of_their_mean_size": 5.4}}}, {"quantity": "the mean of the two charges' relaxation energies, in eV", "methods_and_checks": ["DFT, in supercells of 120 to 224 sites, with the screened hybrid HSE06, r²SCAN with 1/ε∞ of exact exchange (DD-r²SCAN), the middle-range hybrid HISS and plain r²SCAN. Each has its own band edges and its own curves, along the line between the two charges' minima. A small v is a vacancy. These missed their lab check: 20 in HSE06, mostly in GaN, were too large by 0.17 eV on average (53% of their mean), as an offset and not a factor, though changes within a host were good to 28%."], "members": [{"member": "(+3/+2)", "note": "r²SCAN's rests on an extended curve.", "HSE06": 0.83, "DD-r²SCAN": 0.84, "HISS": 0.93, "r²SCAN": 0.7}, {"member": "(+2/+1)", "note": "r²SCAN's rests on an extended curve.", "HSE06": 0.74, "DD-r²SCAN": 0.76, "HISS": 0.86, "r²SCAN": 0.62}, {"member": "(+1/0)", "note": "HSE06's and r²SCAN's rest on an extended curve.", "HSE06": 0.67, "DD-r²SCAN": 0.69, "HISS": 0.74, "r²SCAN": 0.61}], "agreement": {"margin": 0.03, "all methods": {"on_each_member's_sign": {"disagree": 0}, "on_each_pair's_order": {"disagree": 0}}, "DD-r²SCAN against HSE06": {"on_each_member's_sign": {"disagree": 0}, "on_each_pair's_order": {"disagree": 0}, "mean_difference": 0.0167, "mean_absolute_difference_as_percent_of_the_mean_size": 2.2, "mean_absolute_difference_in_changes_between_members_as_percent_of_their_mean_size": 6.3}, "HISS against HSE06": {"on_each_member's_sign": {"disagree": 0}, "on_each_pair's_order": {"disagree": 0}, "mean_difference": 0.0967, "mean_absolute_difference_as_percent_of_the_mean_size": 12.9, "mean_absolute_difference_in_changes_between_members_as_percent_of_their_mean_size": 31.3}, "r²SCAN against HSE06": {"on_each_member's_sign": {"disagree": 0}, "on_each_pair's_order": {"disagree": 0}, "mean_difference": -0.103, "mean_absolute_difference_as_percent_of_the_mean_size": 13.8, "mean_absolute_difference_in_changes_between_members_as_percent_of_their_mean_size": 43.7}}}, {"quantity": "the classical barrier to capturing an electron, in eV, where the level is in the gap and the curves give one under 2.5", "methods_and_checks": ["DFT, in supercells of 120 to 224 sites, with the screened hybrid HSE06, r²SCAN with 1/ε∞ of exact exchange (DD-r²SCAN), the middle-range hybrid HISS and plain r²SCAN. Each has its own band edges and its own curves, along the line between the two charges' minima. A small v is a vacancy. These missed their lab check: half of 16 in HSE06 were 0.12 to 2.3 eV where the measured activation energy is under 0.09, so a high one doesn't show that the real capture is slow."], "members": [{"member": "(+3/+2)", "note": "HSE06's, DD-r²SCAN's and HISS's rest on an extended curve."}, {"member": "(+2/+1)", "note": "HISS's rests on an extended curve."}, {"member": "(+1/0)", "note": "DD-r²SCAN's and HISS's rest on an extended curve.", "DD-r²SCAN": 0.02, "HISS": 0.02}]}, {"quantity": "the classical barrier to capturing a hole, in eV, where the level is in the gap and the curves give one under 2.5", "methods_and_checks": ["DFT, in supercells of 120 to 224 sites, with the screened hybrid HSE06, r²SCAN with 1/ε∞ of exact exchange (DD-r²SCAN), the middle-range hybrid HISS and plain r²SCAN. Each has its own band edges and its own curves, along the line between the two charges' minima. A small v is a vacancy. These missed their lab check: half of 16 in HSE06 were 0.12 to 2.3 eV where the measured activation energy is under 0.09, so a high one doesn't show that the real capture is slow."], "members": [{"member": "(+3/+2)", "HISS": 0.05}, {"member": "(+2/+1)", "DD-r²SCAN": 0.05, "HISS": 0.03}, {"member": "(+1/0)"}]}]}